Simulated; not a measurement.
{"formula": "Hg3(SeO4)(TeO3)2", "space_group": "P2_1", "property": "orbital make-up of the electronic states", "method": {"name": "r²SCAN+rVV10, with Löwdin's projections of the states", "program": "our DFT code", "known_error": "In our tests on 61 crystals, our DFT code and VASP agreed within 0.05 eV on a centre and 1 point on a share nine times in ten, but another choice of orbitals often changes a share by 10 to 60% of itself, and typically moves a centre by 0.1 eV, or by 0.3 for an early metal's d and 0.7 for a metal's p."}, "notes": ["Our DFT code projects the states on free atoms' orbitals, made orthogonal by Löwdin's method, and our own script averages over energy, so counts and shares are approximate.", "A shell's centre is the mean energy of the middle 80% of its filled states, over all its element's atoms, and its marks are the means around their 10% and 90% points. Its count includes its share of the bonds, so a formally empty shell has one too.", "What a shell has below the lowest energy that is counted, as in the 2s bands of N, O and F, is left out, so its count can be short.", "Energies are from the valence-band top, and states are counted down to −12 eV, or −17 for Hg 5d and Te 5s. A shell may have gaps between its marks, so its centre is a mean and needn't be a level. Weight in a distant band can pull a mark far out, and the centre too.", "The shares of the highest filled and the lowest empty state are means over any states that are degenerate with them. Those within 0.3 eV can differ, since a flatter band nearby can outweigh that state.", "These states are calculated without spin–orbit coupling, which would split Hg 5d, Se 4p and Te 5p.", "The remaining notes are on the crystal's structure and ground state.", "The gap in r²SCAN+rVV10 is typically 20 to 30% too narrow, by our tests."], "caution": "Some of these results are doubtful; see the notes after them.", "values": {"filled_shells": {"Hg 5d": {"electrons_per_atom": 9.9, "centre_eV": -4.73, "lower_mark_eV": -6.0, "upper_mark_eV": -2.2}, "Te 5s": {"electrons_per_atom": 1.4, "centre_eV": -7.85, "lower_mark_eV": -10.2, "upper_mark_eV": -0.8}, "Te 5p": {"electrons_per_atom": 1.9, "centre_eV": -4.09, "lower_mark_eV": -6.7, "upper_mark_eV": -1.0}, "Se 4p": {"electrons_per_atom": 1.4, "centre_eV": -5.78, "lower_mark_eV": -6.6, "upper_mark_eV": -3.3}, "O 2p": {"electrons_per_atom": 5.0, "centre_eV": -2.73, "lower_mark_eV": -6.5, "upper_mark_eV": -0.6}}, "shares_within_0.3_eV_of_the_valence_band_top_percent": {"O 2p": 73, "Hg 5d": 13, "Te 5p": 5, "Te 5s": 5, "the rest": 5}, "shares_within_0.3_eV_of_the_conduction_band_bottom_percent": {"O 2p": 25, "Te 5p": 15, "Hg 5d": 2, "Te 5s": 1, "the rest": 56}, "shares_of_the_highest_filled_state_percent": {"O 2p": 78, "Hg 5d": 17, "Te 5p": 1, "the rest": 4}, "shares_of_the_lowest_empty_state_percent": {"O 2p": 23, "Te 5p": 17, "Hg 5d": 2, "the rest": 58}}, "structure": {"cell": {"a": 8.344, "b": 5.428, "c": 11.231, "beta": 109.59}, "sites": [["Hg", "2a", 0.0081, -0.0049, 0.3709], ["Hg", "2a", 0.0113, 0.026, 0.8858], ["Hg", "2a", 0.3051, 1, 0.6989], ["Te", "2a", 0.2786, 0.4853, 0.4456], ["Te", "2a", 0.3041, 0.5286, 0.9465], ["Se", "2a", 0.3513, 1.0073, 0.2154], ["O", "2a", 0.086, 0.3758, 0.3123], ["O", "2a", 0.1209, 0.6634, 0.9868], ["O", "2a", 0.147, 0.6878, 0.5161], ["O", "2a", 0.1637, 0.3323, 0.8097], ["O", "2a", 0.2235, 0.8368, 0.2676], ["O", "2a", 0.2623, 0.1907, 0.5314], ["O", "2a", 0.243, 0.1867, 0.0978], ["O", "2a", 0.3217, 0.8235, 0.8638], ["O", "2a", 0.4689, 0.1809, 0.334], ["O", "2a", 0.4761, 0.8221, 0.1689]], "relaxed_in": "r²SCAN+rVV10", "starting_structure": "a calculated one from the Materials Project"}, "ground_state": {"method": "r²SCAN+rVV10", "program": "our DFT code", "energy_above_hull_meV_per_atom": 40, "magnetic_order": "none"}, "notes_on_the_results": {"notes": ["The rest of the states lies in shells that aren't named, such as most elements' outer s, or in no orbital, as between the atoms. At the conduction-band bottom it is so large that the named shells are a poor description. Most metals' empty p shells aren't projected on, so their neighbours' counts and shares take in part of that weight."]}, "run_times": {"this_property": ["Our DFT code, r²SCAN+rVV10 single point with density of states (32 atoms, 60 k-points, 420-point k-mesh for the density of states): 2.7 min on 16 vCPUs (AMD EPYC)."]}}